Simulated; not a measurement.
{"formula": "La4Ni2Au", "space_group": "Cc", "property": "Bader charges", "method": {"name": "r²SCAN, with Bader's analysis of the density", "program": "our DFT code", "known_error": "In our tests on over 100 crystals, our DFT code's and VASP's mean charges of an element differed by 0.01 e in the median, and by about 0.3 e at most, in perchlorates, where our DFT code's match a calculation with all the electrons."}, "notes": ["Sites are numbered by element in the order of the structure's list, and are given only where an element's atoms differ by 0.05 e or more.", "A Bader charge is not an oxidation state: in a salt it's usually smaller, and in an alloy it also counts how the atoms share the space.", "Our own script averages the atoms' charges, and gives any maximum of the density on a bond between two like atoms of a non-metal or metalloid to those atoms.", "Electrons between the atoms, as in an electride, count as an atom's unless the density has a maximum there.", "The values leave out spin–orbit coupling."], "values": {"mean_charges_e": {"La": 1.1, "Ni": -1.42, "Au": -1.59}, "charges_of_unlike_sites_e": {"La1": 1.06, "La2": 1.08, "La3": 1.18, "La4": 1.1, "Ni1": -1.53, "Ni2": -1.3}, "mean_basin_volumes_Å3": {"La": 25.4, "Ni": 24.9, "Au": 32.3}}, "structure": {"cell": {"a": 8.672, "b": 14.734, "c": 7.208, "beta": 127.05}, "sites": [["La", "4a", 0, 0.0295, 0], ["La", "4a", 0.0209, 0.4641, 0.8259], ["La", "4a", 0.0651, 0.2745, 0.1676], ["La", "4a", 0.2062, 0.1836, 0.7869], ["Ni", "4a", 0.2653, 0.0895, 0.4403], ["Ni", "4a", 0.3424, 0.3485, 0.1089], ["Au", "4a", 0.2693, 0.3694, 0.6752]], "relaxed_in": "r²SCAN", "starting_structure": "a calculated one from the Alexandria database"}, "ground_state": {"method": "r²SCAN", "program": "our DFT code", "energy_above_hull_meV_per_atom": 37, "magnetic_order": "none"}, "run_times": {"this_property": ["Our DFT code, r²SCAN single point with Bader charges (14 atoms, 288 k-points): 1.8 min on 16 vCPUs (Intel Xeon)."]}}